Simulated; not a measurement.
{"formula": "Mg2Pd3In5", "space_group": "Cmc2_1", "property": "Bader charges", "method": {"name": "r²SCAN, with Bader's analysis of the density", "program": "our DFT code", "known_error": "In our tests on over 100 crystals, our DFT code's and VASP's mean charges of an element differed by 0.01 e in the median, and by about 0.3 e at most, in perchlorates, where our DFT code's match a calculation with all the electrons."}, "notes": ["Sites are numbered by element in the order of the structure's list, and are given only where an element's atoms differ by 0.05 e or more.", "A Bader charge is not an oxidation state: in a salt it's usually smaller, and in an alloy it also counts how the atoms share the space.", "Our own script averages the atoms' charges, and gives any maximum of the density on a bond between two like atoms of a non-metal or metalloid to those atoms.", "Electrons between the atoms, as in an electride, count as an atom's unless the density has a maximum there."], "structure": {"cell": {"a": 4.494, "b": 29.205, "c": 6.189}, "sites": [["Mg", "4a", 0, 0.017, 0], ["Mg", "4a", 0, 0.3492, 0.0885], ["Pd", "4a", 0, 0.1132, 0.7954], ["Pd", "4a", 0, 0.2888, 0.7544], ["Pd", "4a", 0, 0.4635, 0.7731], ["In", "4a", 0, 0.0876, 0.3685], ["In", "4a", 0, 0.2028, 0.9836], ["In", "4a", 0, 0.2148, 0.4891], ["In", "4a", 0, 0.374, 0.5745], ["In", "4a", 0, 0.4464, 0.218]], "relaxed_in": "r²SCAN", "starting_structure": "a calculated one from the Alexandria database"}, "values": {"mean_charges_e": {"Mg": 1.55, "Pd": -1.26, "In": 0.14}, "charges_of_unlike_sites_e": {"Pd1": -1.32, "Pd2": -1.12, "Pd3": -1.36, "In1": 0.03, "In2": 0.38, "In3": 0.14, "In4": 0.19, "In5": -0.06}, "mean_basin_volumes_Å3": {"Mg": 6.9, "Pd": 25.0, "In": 22.8}}, "ground_state": {"method": "r²SCAN", "program": "our DFT code", "energy_above_hull_meV_per_atom": 64, "magnetic_order": "none"}, "run_times": {"this_property": ["Our DFT code, r²SCAN single point with Bader charges (20 atoms, 336 k-points): 76 s on 16 vCPUs (Intel Xeon)."]}}